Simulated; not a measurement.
{"formula": "Ba2LuBiO6", "space_group": "R-3", "property": "Seebeck coefficient against doping and temperature", "of": {"carriers": "holes"}, "method": {"name": "Boltzmann equation at a constant relaxation time, on r²SCAN's bands with spin–orbit coupling", "program": "The DFT code and BoltzTraP2 26.3.1", "known_error": "In our only tests with gaps over 1 eV in r²SCAN, on three oxides and TiCoSb, whose gaps reach 2.2 eV, it fell short of all 14 measured coefficients, typically by a third."}, "notes": ["BoltzTraP2 interpolated the bands from 210 k-points that symmetry leaves distinct, and misses further points near the edges by about 1 meV.", "Each mass is that of one parabolic band with as many holes and the same conductivity or Seebeck coefficient.", "The values without an axis are for grains of all orientations side by side.", "While one sign of carrier conducts, the coefficient depends on how the relaxation time changes with energy, and not on its length. The second set of values has scattering in proportion to the density of states, which in doped crystals missed measurements by more, nearly always falling short, and sometimes had the wrong sign.", "Doping only moves the Fermi level in the static crystal's bands, which is crude at 10²¹ per cm³. Phonon drag and polarons are left out, and whether the crystal can be so doped or so heated isn't calculated.", "The remaining notes are on the crystal's structure and ground state.", "The gap in r²SCAN is typically 20 to 30% too narrow, by our tests."], "caution": "Some of these results are doubtful; see the notes after them.", "values": {"net_doping_per_cm3": [1e+18, 1e+19, 1e+20, 1e+21], "seebeck_coefficient_microvolt_per_K": {"300 K": [737, 539, 344, 162], "600 K": [809, 611, 412, 216], "900 K": [838, 640, 442, 243]}, "seebeck_coefficient_with_scattering_by_density_of_states_microvolt_per_K": {"300 K": [651, 454, 263, 115], "600 K": [763, 564, 368, 180], "900 K": [806, 608, 410, 214]}, "seebeck_coefficient_by_axis_microvolt_per_K": {"a": {"300 K": [742, 544, 349, 167], "600 K": [812, 614, 416, 219], "900 K": [841, 642, 444, 245]}, "c": {"300 K": [729, 531, 336, 155], "600 K": [803, 605, 406, 210], "900 K": [834, 636, 438, 239]}}, "conductivity_over_relaxation_time_1e18_per_ohm_m_s": {"300 K": [0.017, 0.17, 1.6, 15], "600 K": [0.013, 0.13, 1.3, 13], "900 K": [0.011, 0.11, 1.1, 10]}, "conductivity_over_relaxation_time_by_axis_1e18_per_ohm_m_s": {"a": {"300 K": [0.015, 0.15, 1.5, 14], "600 K": [0.013, 0.13, 1.2, 12], "900 K": [0.01, 0.1, 1.0, 9.6]}, "c": {"300 K": [0.02, 0.2, 1.9, 18], "600 K": [0.015, 0.15, 1.5, 14], "900 K": [0.012, 0.12, 1.1, 11]}}, "fermi_level_below_the_valence_band_top_eV": {"300 K": [-0.15, -0.09, -0.03, 0.04], "600 K": [-0.37, -0.25, -0.13, 0.0], "900 K": [-0.6, -0.43, -0.25, -0.06]}, "conductivity_mass_in_electron_masses": {"300 K": [1.7, 1.7, 1.7, 1.8], "600 K": [2.1, 2.1, 2.1, 2.2], "900 K": [2.7, 2.7, 2.7, 2.8]}, "seebeck_mass_in_electron_masses": {"300 K": [6.6, 6.6, 6.7, 6.9], "600 K": [5.8, 5.8, 5.7, 5.5], "900 K": [4.8, 4.8, 4.8, 4.6]}, "highest_power_factor_over_relaxation_time_1e10_W_per_m_K2_s": {"300 K": 40, "600 K": 59, "900 K": 59}, "doping_at_that_power_factor_per_cm3": {"300 K": 1e+21, "600 K": 1e+21, "900 K": 1e+21}, "seebeck_coefficient_at_that_power_factor_microvolt_per_K": {"300 K": 162, "600 K": 216, "900 K": 243}, "gap_of_these_bands_eV": 2.19}, "structure": {"cell": {"a": 6.038, "c": 14.723}, "sites": [["Ba", "6c", 0, 0, 0.2502], ["Lu", "3a", 0, 0, 0], ["Bi", "3b", 0, 0, 0.5], ["O", "18f", 0.007, 0.4683, 0.2486]], "relaxed_in": "r²SCAN", "starting_structure": "a calculated one from the Materials Project"}, "ground_state": {"method": "r²SCAN", "program": "dft", "energy_above_hull_meV_per_atom": 0, "magnetic_order": "none"}, "notes_on_the_results": {"notes": ["The bands have a gap of 2.19 eV, against a gap of 2.28 eV without spin–orbit coupling.", "Within 0.3 eV of their top, the valence bands have maxima at the zone-boundary point k = (0.5, 0, 0.5) (3 valleys), at the zone-boundary point k = (0, 0, 1.5) (one valley, 0.05 eV lower), at the zone-boundary point k = (0.5, 0, 0.5) (3 valleys, 0.07 eV lower) and at the zone-boundary point k = (0, 0, 1.5) (one valley, 0.11 eV lower). Here k is in the reciprocal axes of the conventional cell. Valleys with a barrier of under 15 meV between them count as one.", "The highest power factor is sought among the dopings of 10¹⁷ to 10²¹ per cm³ that give the coefficient the carriers' own sign, and leave the Fermi level within 0.5 eV of the gap. At 300, 600 and 900 K it is still rising at one of those limits."]}, "run_times": {"this_property": ["r²SCAN+SOC single point with band energies, 3 runs (10 atoms, 4×4×4 k-mesh): from 11 s (bands at 35 k-points) to 35 s (bands at 175 k-points) on 16 vCPUs (AMD EPYC), summing to 59 s.", "BoltzTraP2, band interpolation and Boltzmann transport (10 atoms, 12 bands, 210 irreducible k-points): 10 s on 4 vCPUs (AMD EPYC).", "BoltzTraP2, band interpolation and search for valleys (10 atoms, 12 bands, 210 irreducible k-points): 4 s on 4 vCPUs (AMD EPYC).", "Together these used 17 vCPU-minutes."]}}